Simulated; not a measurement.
{"formula": "EuO", "space_group": "Fm-3m", "property": "formation and cohesive energy", "units": {"formation energy": "eV per atom", "cohesive energy": "eV per atom"}, "notes": ["The measured volume is a single paper's, mostly at room temperature, and other papers' can differ from it by 1 or 2%.", "These energies are for 0 K, without zero-point motion, and without spin–orbit coupling unless their method names it.", "The starting structure is a measured one from the Crystallography Open Database, with 2 atoms in the primitive cell.", "Each ground state has the lowest of a few collinear magnetic orders, which needn't be the real crystal's.", "A method without structure_from relaxed the crystal itself. Its time sums all of its runs on this crystal, with any search of magnetic orders. A method with structure_from starts from that ground state, whose runs its time leaves out, and so does one with relaxed_again_from, which then relaxes the crystal by its own method. Runs on elements and free atoms, which many crystals share, are mostly left out too. Machines differ, so like runs' times can differ severalfold. K-points are counted before symmetry."], "notes_on_several_methods": [{"methods": ["MACE-MPA-0 (a learned potential that was trained on PBE), at its own relaxed structure and not DFT's", "PET-OMat (a learned potential that was trained on PBE), at its own relaxed structure and not DFT's", "PET-OMATPES (a learned potential that was trained on r²SCAN), at its own relaxed structure and not DFT's", "LDA", "BLYP", "PBE", "PBEsol", "revPBE", "RPBE", "BEEF-vdW", "optB86b-vdW", "optB88-vdW", "PBE+D3", "rev-vdW-DF2", "revPBE+D3", "rVV10", "vdW-DF-cx", "vdW-DF2", "vdW-DF3-opt2", "BEEF-vdW, with its ensemble's spread", "LAK", "r²SCAN", "r²SCAN+D3", "r²SCAN+D4", "r²SCAN+rVV10", "RPA"], "note": "The ground state's runs didn't search the filling of the open d or f shell, so a state of lower energy, perhaps with a gap, may have been missed."}], "calculated": {"learned potentials": [{"method": "MACE-MPA-0 (a learned potential that was trained on PBE), at its own relaxed structure and not DFT's", "program": "UPET 0.3.1; MACE 0.3.16; ASE 3.30", "values": {"formation energy": -2.754}, "vCPU_hours": 0.21, "longest_run": "The learned potentials MACE-MPA-0, PET-MAD, PET-OMat and PET-OMATPES, relaxation in each (8 atoms): 48 s on 4 vCPUs (AMD EPYC)", "time_is_shared_with": ["PET-OMATPES", "PET-OMat"]}, {"method": "PET-OMat (a learned potential that was trained on PBE), at its own relaxed structure and not DFT's", "program": "UPET 0.3.1; MACE 0.3.16; ASE 3.30", "values": {"formation energy": -2.803}, "vCPU_hours": 0.21, "longest_run": "The learned potentials MACE-MPA-0, PET-MAD, PET-OMat and PET-OMATPES, relaxation in each (8 atoms): 48 s on 4 vCPUs (AMD EPYC)", "time_is_shared_with": ["PET-OMATPES", "MACE-MPA-0"]}, {"method": "PET-OMATPES (a learned potential that was trained on r²SCAN), at its own relaxed structure and not DFT's", "program": "UPET 0.3.1; MACE 0.3.16; ASE 3.30", "notes": ["In our tests against r²SCAN, PET-OMATPES's formation energies were typically 0.1 eV too low for each Eu (with a scatter of 0.05)."], "values": {"formation energy": -3.076}, "vCPU_hours": 0.21, "longest_run": "The learned potentials MACE-MPA-0, PET-MAD, PET-OMat and PET-OMATPES, relaxation in each (8 atoms): 48 s on 4 vCPUs (AMD EPYC)", "time_is_shared_with": ["PET-OMat", "MACE-MPA-0"]}], "the local density approximation": [{"method": "LDA", "program": "our DFT code", "notes": ["Its PAW files were made for PBE, and in tests two programs' LDA formation energies typically differed by 0.01 eV per atom, and by 0.02 in oxides."], "values": {"formation energy": -3.211}, "volume_above_measured_percent": -13.4, "magnetic_order": "ferromagnetic, undecided", "vCPU_hours": 0.72, "longest_run": "Our DFT code, LDA relaxation (4 atoms, 4,096 k-points, spin-polarised, 4 steps): 85 s on 16 vCPUs (Intel Xeon)"}], "GGAs": [{"method": "BLYP", "program": "our DFT code", "values": {"formation energy": -2.881}, "volume_above_measured_percent": 0.0, "magnetic_order": "ferromagnetic", "vCPU_hours": 1.7, "longest_run": "Our DFT code, BLYP relaxation (8 atoms, 2,000 k-points, spin-polarised, 5 steps): 2.8 min on 16 vCPUs (Intel Xeon)"}, {"method": "PBE", "program": "VASP 6.6.1", "values": {"formation energy": -2.795}, "volume_above_measured_percent": -5.0, "magnetic_order": "ferromagnetic"}, {"method": "PBE", "program": "our DFT code", "values": {"formation energy": -2.785}, "volume_above_measured_percent": -4.7, "magnetic_order": "ferromagnetic", "vCPU_hours": 0.75, "longest_run": "Our DFT code, PBE single point (8 atoms, 2,000 k-points, spin-polarised): 55 s on 16 vCPUs (Intel Xeon)"}, {"method": "PBEsol", "program": "our DFT code", "values": {"formation energy": -2.933}, "volume_above_measured_percent": -10.0, "magnetic_order": "ferromagnetic", "vCPU_hours": 0.8, "longest_run": "Our DFT code, PBEsol relaxation (8 atoms, 324 k-points, spin-polarised, 6 steps): 5.1 min on 4 vCPUs (Intel Xeon)"}, {"method": "PBEsol", "program": "VASP 6.6.1", "values": {"formation energy": -2.94}, "volume_above_measured_percent": -10.3, "magnetic_order": "ferromagnetic"}, {"method": "revPBE", "program": "our DFT code", "values": {"formation energy": -2.614}, "volume_above_measured_percent": -1.7, "magnetic_order": "ferromagnetic", "vCPU_hours": 0.98, "longest_run": "Our DFT code, revPBE relaxation (8 atoms, 432 k-points, spin-polarised, 7 steps): 1.7 min on 16 vCPUs (Intel Xeon)"}, {"method": "RPBE", "program": "our DFT code", "values": {"formation energy": -2.586}, "volume_above_measured_percent": -0.6, "magnetic_order": "ferromagnetic", "vCPU_hours": 0.65, "longest_run": "Our DFT code, RPBE relaxation (4 atoms, 500 k-points, spin-polarised, 4 steps): 78 s on 4 vCPUs (Intel Xeon)"}], "GGAs with dispersion forces": [{"method": "BEEF-vdW", "program": "VASP 6.6.1", "values": {"formation energy": -2.805}, "volume_above_measured_percent": -0.7, "magnetic_order": "ferromagnetic"}, {"method": "optB86b-vdW", "program": "VASP 6.6.1", "values": {"formation energy": -3.033}, "volume_above_measured_percent": -7.6, "magnetic_order": "ferromagnetic"}, {"method": "optB88-vdW", "program": "VASP 6.6.1", "values": {"formation energy": -3.097}, "volume_above_measured_percent": -5.9, "magnetic_order": "ferromagnetic"}, {"method": "PBE+D3", "program": "our DFT code", "values": {"formation energy": -2.923}, "volume_above_measured_percent": -7.5, "magnetic_order": "ferromagnetic", "vCPU_hours": 1.1, "longest_run": "Our DFT code, PBE+D3 relaxation (8 atoms, 288 k-points, spin-polarised, 6 steps): 3.8 min on 4 vCPUs (Intel Xeon)"}, {"method": "rev-vdW-DF2", "program": "VASP 6.6.1", "values": {"formation energy": -3.013}, "volume_above_measured_percent": -7.3, "magnetic_order": "ferromagnetic"}, {"method": "revPBE+D3", "program": "our DFT code", "values": {"formation energy": -2.871}, "volume_above_measured_percent": -7.0, "magnetic_order": "ferromagnetic", "vCPU_hours": 0.59, "longest_run": "Our DFT code, revPBE+D3 relaxation (8 atoms, 432 k-points, spin-polarised, 6 steps): 40 s on 16 vCPUs (Intel Xeon)"}, {"method": "rVV10", "program": "VASP 6.6.1", "values": {"formation energy": -3.035}, "volume_above_measured_percent": -4.6, "magnetic_order": "ferromagnetic"}, {"method": "vdW-DF-cx", "program": "VASP 6.6.1", "values": {"formation energy": -3.001}, "volume_above_measured_percent": -9.0, "magnetic_order": "ferromagnetic"}, {"method": "vdW-DF2", "program": "VASP 6.6.1", "values": {"formation energy": -3.079}, "volume_above_measured_percent": 2.2, "magnetic_order": "ferromagnetic"}, {"method": "vdW-DF3-opt2", "program": "VASP 6.6.1", "values": {"formation energy": -3.049}, "volume_above_measured_percent": -7.9, "magnetic_order": "ferromagnetic"}, {"method": "BEEF-vdW, with its ensemble's spread", "program": "VASP 6.6.1", "relaxed_again_from": "r²SCAN", "magnetic_order_of_its_ground_state": "ferromagnetic", "uncertainty_of_the_calculation": {"formation energy": 0.31}, "values": {"formation energy": -2.805}}], "meta-GGAs": [{"method": "LAK", "program": "VASP 6.6.1", "values": {"formation energy": -2.93}, "volume_above_measured_percent": -1.2, "magnetic_order": "ferromagnetic"}, {"method": "r²SCAN", "program": "our DFT code", "values": {"formation energy": -3.03, "cohesive energy": 5.54}, "volume_above_measured_percent": -5.5, "magnetic_order": "ferromagnetic", "vCPU_hours": 1.5, "longest_run": "Our DFT code, r²SCAN relaxation (4 atoms, 576 k-points, spin-polarised, 5 steps): 2.6 min on 4 vCPUs (Intel Xeon)"}, {"method": "r²SCAN", "program": "VASP 6.6.1", "values": {"formation energy": -3.044, "cohesive energy": 5.57}, "volume_above_measured_percent": -6.0, "magnetic_order": "ferromagnetic"}, {"method": "r²SCAN+D3", "program": "our DFT code", "values": {"formation energy": -3.1}, "volume_above_measured_percent": -6.7, "magnetic_order": "ferromagnetic", "vCPU_hours": 1.4, "longest_run": "Our DFT code, r²SCAN+D3 relaxation (4 atoms, 3,380 k-points, spin-polarised, 4 steps): 3.0 min on 16 vCPUs (Intel Xeon)"}, {"method": "r²SCAN+D4", "program": "our DFT code", "values": {"formation energy": -3.089}, "volume_above_measured_percent": -6.3, "magnetic_order": "ferromagnetic", "vCPU_hours": 0.96, "longest_run": "Our DFT code, r²SCAN+D4 relaxation (2 atoms, 14×14×14 k-mesh, spin-polarised, 4 steps): 65 s on 4 vCPUs (Intel Xeon)"}, {"method": "r²SCAN+rVV10", "program": "our DFT code", "values": {"formation energy": -3.118, "cohesive energy": 5.74}, "volume_above_measured_percent": -7.0, "magnetic_order": "ferromagnetic", "vCPU_hours": 1.2, "longest_run": "Our DFT code, r²SCAN+rVV10 relaxation (4 atoms, 3,380 k-points, spin-polarised, 4 steps): 98 s on 16 vCPUs (Intel Xeon)"}], "hybrid functionals": [{"method": "B3LYP", "program": "our DFT code", "values": {"formation energy": -2.927}, "volume_above_measured_percent": 2.1, "magnetic_order": "ferromagnetic", "vCPU_hours": 18, "longest_run": "Our DFT code, B3LYP relaxation (4 atoms, 864 k-points, spin-polarised, 5 steps): 31 min on 16 vCPUs (Intel Xeon)", "notes_on_the_results": {"notes": ["Its formation energy is from distorted bcc Eu (space group Cmme, antiferromagnetic in the lowest state that our search found in B3LYP) and O₂ molecules."]}}, {"method": "HSE06", "program": "our DFT code", "values": {"formation energy": -2.738}, "volume_above_measured_percent": -1.2, "magnetic_order": "ferromagnetic", "vCPU_hours": 15, "longest_run": "Our DFT code, HSE06 relaxation (4 atoms, 864 k-points, spin-polarised, 5 steps): 29 min on 16 vCPUs (Intel Xeon)", "notes_on_the_results": {"notes": ["Its formation energy is from distorted bcc Eu (space group Cmme, antiferromagnetic in the lowest state that our search found in HSE06) and O₂ molecules."]}}, {"method": "HSE06+D3", "program": "our DFT code", "values": {"formation energy": -2.94}, "volume_above_measured_percent": -5.4, "magnetic_order": "ferromagnetic, undecided", "vCPU_hours": 9.0, "longest_run": "Our DFT code, HSE06+D3 relaxation (2 atoms, 12×12×12 k-mesh, spin-polarised, 4 steps): 10 min on 16 vCPUs (Intel Xeon)", "notes_on_the_results": {"notes": ["Its formation energy is from distorted bcc Eu (space group Cmme, antiferromagnetic in the lowest state that our search found in HSE06+D3) and O₂ molecules."]}}, {"method": "HSEsol", "program": "our DFT code", "values": {"formation energy": -2.863}, "volume_above_measured_percent": -5.0, "magnetic_order": "ferromagnetic, undecided", "vCPU_hours": 15, "longest_run": "Our DFT code, HSEsol relaxation (4 atoms, 864 k-points, spin-polarised, 5 steps): 26 min on 16 vCPUs (Intel Xeon)", "notes_on_the_results": {"notes": ["Its formation energy is from distorted bcc Eu (space group Cmme, antiferromagnetic in the lowest state that our search found in HSEsol) and O₂ molecules."]}}, {"method": "PBE0", "program": "our DFT code", "values": {"formation energy": -2.76}, "volume_above_measured_percent": -1.1, "magnetic_order": "ferromagnetic", "vCPU_hours": 16, "longest_run": "Our DFT code, PBE0 relaxation (2 atoms, 12×12×12 k-mesh, spin-polarised, 5 steps): 15 min on 16 vCPUs (Intel Xeon)", "notes_on_the_results": {"notes": ["Its formation energy is from distorted bcc Eu (space group Cmme, antiferromagnetic in the lowest state that our search found in PBE0) and O₂ molecules."]}}, {"method": "r²SCAN0", "program": "our DFT code", "values": {"formation energy": -2.927}, "volume_above_measured_percent": -1.7, "magnetic_order": "ferromagnetic", "vCPU_hours": 12, "longest_run": "Our DFT code, r²SCAN0 relaxation (4 atoms, 864 k-points, spin-polarised, 5 steps): 10 min on 16 vCPUs (Intel Xeon)", "notes_on_the_results": {"notes": ["Its formation energy is from distorted bcc Eu (space group Cmme, antiferromagnetic in the lowest state that our search found in r²SCAN0) and O₂ molecules."]}}, {"method": "r²SCANh", "program": "our DFT code", "values": {"formation energy": -2.978}, "volume_above_measured_percent": -3.7, "magnetic_order": "ferromagnetic", "vCPU_hours": 7.6, "longest_run": "Our DFT code, r²SCANh relaxation (4 atoms, 864 k-points, spin-polarised, 5 steps): 9.0 min on 16 vCPUs (Intel Xeon)", "notes_on_the_results": {"notes": ["Its formation energy is from distorted bcc Eu (space group Cmme, antiferromagnetic in the lowest state that our search found in r²SCANh) and O₂ molecules."]}}], "the RPA": [{"method": "RPA", "program": "VASP 6.6.1", "structure_from": "r²SCAN", "magnetic_order_of_its_ground_state": "ferromagnetic", "qualified_as": {"formation energy": "from ferromagnetic distorted bcc Eu"}, "uncertainty_of_the_calculation": {"formation energy": 0.12, "cohesive energy": 0.18}, "notes": ["In our tests on six magnetic compounds with O, S or F and no f element, VASP's RPA missed the measured formation enthalpies by 0.05 eV per atom on average (r²SCAN by 0.08), and bound one of them markedly too weakly.", "The RPA's orbitals, r²SCAN's and not PBEsol's, were chosen here partly because they matched measured energies and volumes slightly better, in tests that may have included this crystal."], "values": {"formation energy": -3.1, "cohesive energy": 5.25}}]}, "without_a_value": [{"methods": ["AM05 in VASP"], "why": "It ran, and gave no value of this that we count. Its report says: Elemental O couldn't be calculated in AM05, so there is no formation energy."}, {"methods": ["r²SCAN in ABINIT"], "why": "It ran, and gave no value of this that we count."}, {"methods": ["SCAN in VASP"], "why": "Our set-up doesn't run it."}, {"methods": ["revTPSS in VASP"], "why": "Our set-up doesn't run it."}, {"methods": ["MS2 in VASP"], "why": "Our set-up doesn't run it."}, {"methods": ["r²SCAN-L in VASP"], "why": "Our set-up doesn't run it."}, {"methods": ["OFR2 in VASP"], "why": "Our set-up doesn't run it."}, {"methods": ["AFQMC on cohesion, on r²SCAN in our DFT code"], "why": "Our set-up doesn't run it: AFQMC isn't set up for Eu, for want of an atomic dataset with which its Hartree–Fock and RPA parts are known to be sound."}, {"methods": ["diffusion Monte Carlo on cohesion, on r²SCAN in our DFT code"], "why": "Our set-up doesn't run it: This tool has no energy for a free atom of Eu."}]}